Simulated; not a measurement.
{"formula": "FeNiCu2", "space_group": "P4mm", "property": "band gap", "method": {"name": "HSE06, without phonons or spin–orbit coupling", "program": "dft", "known_error": "In our tests HSE06 closed several narrow gaps, of up to 0.3 eV, and an optical one of 0.75 eV. A zero can also be false where the real crystal has a lower symmetry."}, "notes": ["The remaining notes are on the crystal's structure and ground state.", "r²SCAN puts the magnetic metals Cr, Fe and Co too low in energy beside many of their compounds, so one that has been made can seem unstable, most of all where that element is among its competing phases.", "r²SCAN can give a metal moments that are too large, or that the real one lacks, and can choose the wrong order."], "structure": {"cell": {"a": 2.525, "c": 7.123}, "sites": [["Fe", "1a", 0, 0, 0], ["Ni", "1b", 0.5, 0.5, 0.2412], ["Cu", "1a", 0, 0, 0.4868], ["Cu", "1b", 0.5, 0.5, 0.7378]], "relaxed_in": "r²SCAN", "starting_structure": "a calculated one from the Alexandria database"}, "values": {"band_gap_eV": 0.0}, "ground_state": {"method": "r²SCAN", "program": "dft", "energy_above_hull_meV_per_atom": 79, "band_gap_eV": 0.0, "magnetic_order": "ferromagnetic"}, "notes_on_the_results": {"notes": ["Neither spin has a gap at the Fermi level in HSE06."]}, "run_times": {"this_property": ["HSE06 single point with band energies (4 atoms, 432 k-points, bands at 8 k-points, spin-polarised): 47 s on 16 vCPUs (AMD EPYC).", "HSE06 single point (4 atoms, 432 k-points, spin-polarised): 28 s on 16 vCPUs (AMD EPYC).", "Together these used 20 vCPU-minutes."]}}